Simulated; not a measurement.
{"material": "amorphous SiO₂/largely crystalline HfO₂ with an oxide layer of 50% Ge and 50% Sr", "family": "dipole layers between amorphous silica and largely crystalline hafnia", "design": {"dopant": "Ge", "codopant": "Sr", "share": 50}, "added_cations_1e14_per_cm2": {"Ge": 3.63, "Sr": 3.63}, "method": "Learned potentials made this structure. NEP89 quenched the two films, and PET-MAD relaxed them, and then, with every mass set to 25 u, melted the middle of the stack at 5000 K, held it at 3200 K for 4.5 ps, cooled it to 1400 K in 9 ps and then to 100 K, and relaxed it. r²SCAN at 500 eV (PAW, Γ point, dipole correction) then relaxed it for up to 12 steps, towards 0.12 eV/Å. Atoms tagged 0 stayed where the potentials put them, and those tagged 2 moved as one body. The undoped stacks' and crystalline oxides' values were calculated beforehand in the DFT code, with the same PAW files. A threshold shift is the vacuum step of a blank, which is the same stack with a layer of HfO₂, less this stack's.", "check_against_measurements": "This method missed its check: for six elements, differences between mean shifts were 0.32 V off, where 0.25 was allowed and predicting no change gives 0.44. That supports a large change's direction, and not its size. The other quantities are unchecked. No measured shift was compared for Ge. Measured with Sr alone, in other stacks: the most negative of five caps of unknown dose (Kirsch et al., Applied Physics Letters, 2008), whose shifts were 0.25 to 0.6 V in size (Sivasubramani et al., VLSI Symposium 2007).", "limits": "There is no silicon channel, gate metal or fixed charge, and the layer was put at the interface by hand. The potentials have no explicit long-range electrostatics. PET-MAD's energies favour large dipoles more than r²SCAN's do, so it probably exaggerates differences between layers. The slab's free faces can set its gap. The melt's height is fixed by an assumed volume for each oxide, which the added thickness mostly repeats.", "note": "This is one small glass. Its step scatters from glass to glass by 0.6 to 1.2 V, depending on the layer, so only the mean of many is a prediction. A state's shares are as the DFT code divides it among the atoms, and another division would give other shares.", "zero_of_the_shifts": "The blank only adds HfO₂ to HfO₂, which should shift nothing, yet its vacuum step lies 0.26 ± 0.05 V from that of the stack with no layer, for an unknown cause. So the zero of these shifts is unsure by about that much, and those from the blank were mostly more negative than the measured ones.", "threshold_shift_of_all_cells_V": {"mean": -0.64, "standard_error": 0.074, "cells": 128, "mean_from_the_stack_with_no_layer": -0.375}, "r2SCAN": {"vacuum_step_hafnia_less_silica_eV": -1.665, "slab_gap_eV": 3.652, "highest_filled_state_shares": {"O": 0.94, "Si": 0.05, "Hf": 0.0, "Sr": 0.01, "Ge": 0.0}, "lowest_empty_state_shares": {"O": 0.47, "Si": 0.0, "Hf": 0.45, "Sr": 0.04, "Ge": 0.04}, "threshold_shift_V": 0.296, "largest_force_left_eV_per_angstrom": 0.118, "dopants": {"Ge": {"effective_coordination_number": 4.14, "oxygen_bond_angstrom": 1.771, "share_of_its_oxygens_on_Si": 0.21, "share_of_its_oxygens_on_Hf": 0.64}, "Sr": {"effective_coordination_number": 4.47, "oxygen_bond_angstrom": 2.473, "share_of_its_oxygens_on_Si": 0.6, "share_of_its_oxygens_on_Hf": 0.45}}, "Si_O_Si_bridges": 42, "oxygens_on_one_Si": 12, "O_O_bonds": 0}, "structure_from_the_learned_potentials": {"cell_angstrom": [10.5, 10.5, 29.0], "elements": "O O Si O O O O Si Si O O Si O O O Si O O Si Si Si O O Si O O O Si O O Si Si O O O O O Si Si O O O Si Si O O Si O O Si O O O O O O O O O Si O Si Si O O O O Si Si O O Si Hf O O O Hf Hf O O O Hf O Hf O Hf Hf O O Hf Hf O O O O Hf O O O O Hf Hf O Hf Hf O O O O O O O O O Hf Hf Hf Hf O O O O O Hf O O Hf O O O O Hf O O O Hf Hf O O O Hf O O O Sr O O O O Ge Sr O O Sr O O O Ge O O O Sr Ge Ge", "tags": "10001011101011000110110111110011001110110101000100010101111001010000100011221212111121222222212221121212211211221112122212211111111212221122122111111111111111111111", "positions_angstrom": [[0.35, 1.569, 12.488], [0.514, 7.755, 7.993], [7.578, 5.099, 6.032], [5.448, 2.96, 7.386], [8.132, 5.82, 11.947], [6.96, 9.418, 5.814], [8.738, 8.066, 10.992], [10.369, 2.881, 13.297], [3.002, 0.334, 9.536], [1.35, 4.02, 5.447], [4.571, 9.921, 13.348], [0.034, 3.964, 6.432], [1.809, 1.125, 10.348], [2.161, 10.132, 12.564], [3.249, 5.728, 5.677], [6.077, 6.374, 8.285], [7.47, 6.648, 5.458], [9.655, 6.048, 9.547], [1.12, 0.434, 11.654], [3.808, 7.034, 6.442], [6.199, 2.942, 10.319], [9.531, 2.68, 14.632], [5.039, 7.69, 5.613], [9.749, 9.347, 14.542], [0.196, 6.344, 11.867], [9.176, 9.649, 13.047], [7.633, 2.651, 9.475], [7.869, 4.312, 12.491], [6.71, 7.757, 7.718], [0.316, 5.029, 7.623], [7.342, 0.93, 9.529], [3.59, 9.424, 12.096], [4.504, 6.445, 7.816], [2.979, 3.756, 7.518], [6.556, 3.767, 11.683], [3.912, 10.112, 10.651], [2.603, 5.445, 12.432], [4.164, 3.02, 8.343], [2.342, 4.816, 13.934], [0.116, 1.728, 19.58], [4.05, 3.232, 5.195], [1.77, 6.151, 9.738], [5.555, 2.891, 5.779], [9.301, 6.573, 11.052], [9.461, 0.794, 8.626], [3.743, 1.508, 8.751], [9.966, 0.881, 7.096], [0.191, 8.063, 14.797], [0.534, 10.145, 6.783], [2.902, 4.169, 5.927], [2.411, 9.718, 8.523], [6.18, 6.23, 9.839], [6.595, 4.036, 5.267], [7.466, 4.392, 14.049], [0.008, 2.388, 6.819], [0.098, 9.906, 10.954], [8.056, 0.051, 10.708], [3.637, 7.869, 12.044], [5.972, 1.358, 10.459], [0.559, 6.25, 8.634], [9.084, 4.483, 5.866], [9.103, 9.562, 11.425], [1.488, 8.949, 7.437], [4.843, 3.665, 9.714], [8.576, 0.774, 6.286], [6.12, 1.372, 5.604], [6.996, 5.216, 7.567], [7.029, 0.372, 6.54], [1.435, 5.443, 11.231], [2.605, 8.134, 6.551], [6.599, 0.377, 8.165], [6.583, 7.89, 6.094], [10.46, 7.486, 19.901], [2.52, 8.952, 20.19], [6.346, 5.522, 23.797], [1.427, 0.274, 21.991], [1.222, 3.729, 19.725], [2.538, 9.021, 22.273], [1.137, 3.941, 10.936], [9.203, 3.772, 21.793], [7.336, 5.574, 20.173], [9.572, 5.124, 18.048], [8.896, 7.145, 18.765], [7.796, 2.926, 15.542], [3.903, 2.024, 23.762], [7.297, 9.973, 16.679], [10.451, 0.27, 23.378], [3.957, 0.274, 21.797], [9.152, 2.023, 23.753], [2.54, 2.023, 22.282], [7.788, 5.521, 22.27], [9.15, 5.526, 23.749], [6.347, 9.017, 23.798], [2.473, 2.153, 20.205], [1.094, 2.022, 23.805], [5.202, 0.268, 23.382], [3.954, 3.771, 21.798], [8.383, 8.923, 15.33], [1.376, 10.282, 17.619], [6.673, 3.769, 21.99], [3.339, 7.241, 19.36], [5.201, 7.268, 23.376], [0.65, 3.941, 17.906], [5.201, 3.77, 23.383], [7.789, 2.021, 22.275], [0.003, 9.493, 19.934], [2.66, 5.418, 20.099], [1.424, 3.772, 21.992], [2.565, 9.049, 15.407], [3.827, 0.54, 18.864], [9.201, 7.27, 21.786], [6.674, 0.27, 21.988], [10.431, 5.337, 19.963], [5.07, 7.603, 15.088], [4.469, 1.301, 17.098], [10.449, 3.771, 23.381], [1.344, 7.24, 16.249], [2.538, 5.523, 22.276], [1.093, 5.524, 23.799], [9.205, 0.275, 21.791], [8.788, 10.292, 17.854], [3.952, 7.269, 21.792], [6.346, 2.018, 23.802], [1.726, 0.281, 19.496], [7.474, 1.703, 20.189], [5.114, 8.606, 19.646], [5.595, 10.481, 19.932], [4.037, 3.35, 17.499], [2.104, 5.902, 15.092], [5.155, 6.27, 18.728], [3.737, 4.095, 14.412], [10.449, 7.271, 23.373], [7.519, 9.253, 20.152], [1.42, 7.272, 21.981], [3.904, 9.019, 23.748], [7.788, 9.02, 22.268], [9.029, 0.491, 19.634], [6.65, 7.803, 17.298], [6.672, 7.271, 21.98], [1.095, 9.018, 23.798], [6.878, 7.343, 19.409], [9.153, 9.022, 23.743], [3.902, 5.524, 23.753], [7.651, 1.012, 15.602], [8.031, 6.553, 15.287], [3.44, 7.327, 17.268], [1.116, 3.796, 13.757], [10.126, 6.192, 16.519], [5.691, 2.615, 15.738], [1.663, 0.052, 15.93], [4.974, 6.057, 11.712], [0.154, 0.123, 15.061], [9.226, 3.47, 12.215], [5.499, 4.014, 19.698], [6.191, 0.63, 18.141], [2.882, 1.261, 15.848], [5.152, 10.115, 16.083], [4.302, 9.165, 14.882], [5.63, 5.379, 16.195], [8.144, 4.082, 17.127], [1.328, 7.261, 18.436], [10.117, 2.829, 9.708], [5.116, 6.953, 16.842], [4.605, 3.977, 15.937]]}, "structure_after_r2SCAN": {"cell_angstrom": [10.5, 10.5, 29.0], "elements": "O O Si O O O O Si Si O O Si O O O Si O O Si Si Si O O Si O O O Si O O Si Si O O O O O Si Si O O O Si Si O O Si O O Si O O O O O O O O O Si O Si Si O O O O Si Si O O Si Hf O O O Hf Hf O O O Hf O Hf O Hf Hf O O Hf Hf O O O O Hf O O O O Hf Hf O Hf Hf O O O O O O O O O Hf Hf Hf Hf O O O O O Hf O O Hf O O O O Hf O O O Hf Hf O O O Hf O O O Sr O O O O Ge Sr O O Sr O O O Ge O O O Sr Ge Ge", "tags": "10001011101011000110110111110011001110110101000100010101111001010000100011221212111121222222212221121212211211221112122212211111111212221122122111111111111111111111", "positions_angstrom": [[0.264, 1.528, 12.437], [0.514, 7.755, 7.993], [7.578, 5.099, 6.032], [5.448, 2.96, 7.386], [8.144, 5.816, 11.971], [6.96, 9.418, 5.814], [8.701, 8.035, 10.921], [10.275, 2.828, 13.252], [2.978, 0.346, 9.523], [1.35, 4.02, 5.447], [4.518, 9.885, 13.28], [0.034, 3.964, 6.432], [1.762, 1.118, 10.311], [2.113, 10.138, 12.511], [3.249, 5.728, 5.677], [6.077, 6.374, 8.285], [7.47, 6.648, 5.458], [9.652, 6.018, 9.536], [1.06, 0.416, 11.6], [3.808, 7.034, 6.442], [6.168, 2.955, 10.302], [9.431, 2.624, 14.582], [5.039, 7.69, 5.613], [9.572, 9.278, 14.466], [0.189, 6.351, 11.837], [9.048, 9.617, 12.973], [7.59, 2.649, 9.455], [7.822, 4.305, 12.461], [6.71, 7.757, 7.718], [0.316, 5.029, 7.623], [7.292, 0.94, 9.531], [3.529, 9.419, 12.036], [4.504, 6.445, 7.816], [2.979, 3.756, 7.518], [6.512, 3.805, 11.64], [3.9, 10.126, 10.622], [2.562, 5.404, 12.395], [4.164, 3.02, 8.343], [2.25, 4.758, 13.873], [-0.133, 1.589, 19.422], [4.05, 3.232, 5.195], [1.776, 6.157, 9.722], [5.555, 2.891, 5.779], [9.287, 6.558, 11.034], [9.461, 0.794, 8.626], [3.743, 1.508, 8.751], [9.966, 0.881, 7.096], [0.021, 8.0, 14.727], [0.534, 10.145, 6.783], [2.902, 4.169, 5.927], [2.411, 9.718, 8.523], [6.219, 6.223, 9.836], [6.595, 4.036, 5.267], [7.373, 4.329, 14.006], [0.008, 2.388, 6.819], [0.056, 9.858, 10.92], [8.012, 0.03, 10.66], [3.528, 7.862, 11.981], [5.94, 1.375, 10.473], [0.559, 6.25, 8.634], [9.084, 4.483, 5.866], [9.05, 9.532, 11.359], [1.488, 8.949, 7.437], [4.818, 3.683, 9.704], [8.576, 0.774, 6.286], [6.12, 1.372, 5.604], [6.996, 5.216, 7.567], [7.029, 0.372, 6.54], [1.408, 5.432, 11.192], [2.605, 8.134, 6.551], [6.599, 0.377, 8.165], [6.583, 7.89, 6.094], [10.201, 7.367, 19.79], [2.258, 8.838, 20.069], [6.049, 5.4, 23.675], [1.13, 0.152, 21.869], [0.998, 3.615, 19.595], [2.241, 8.899, 22.15], [1.1, 3.939, 10.869], [8.907, 3.65, 21.67], [7.055, 5.465, 20.058], [9.396, 5.013, 17.901], [8.66, 7.012, 18.63], [7.664, 2.811, 15.446], [3.607, 1.902, 23.639], [7.097, 9.881, 16.542], [10.154, 0.148, 23.256], [3.66, 0.152, 21.675], [8.855, 1.901, 23.63], [2.244, 1.901, 22.159], [7.491, 5.399, 22.147], [8.854, 5.404, 23.626], [6.05, 8.895, 23.675], [2.208, 2.024, 20.088], [0.798, 1.9, 23.683], [4.905, 0.146, 23.26], [3.657, 3.649, 21.675], [8.188, 8.825, 15.205], [1.199, 10.059, 17.49], [6.376, 3.647, 21.868], [3.098, 7.136, 19.245], [4.904, 7.147, 23.253], [0.447, 3.803, 17.772], [4.905, 3.648, 23.26], [7.493, 1.899, 22.152], [-0.253, 9.37, 19.818], [2.419, 5.304, 19.979], [1.127, 3.65, 21.869], [2.4, 8.971, 15.243], [3.607, 0.457, 18.754], [8.904, 7.148, 21.664], [6.377, 0.148, 21.865], [10.194, 5.201, 19.835], [4.878, 7.505, 14.97], [4.285, 1.207, 16.995], [10.152, 3.649, 23.258], [1.162, 7.164, 16.153], [2.241, 5.401, 22.153], [0.796, 5.402, 23.677], [8.908, 0.153, 21.668], [8.573, 10.157, 17.739], [3.655, 7.147, 21.669], [6.05, 1.896, 23.679], [1.487, 0.151, 19.353], [7.178, 1.554, 20.067], [4.87, 8.5, 19.543], [5.356, 10.382, 19.804], [3.873, 3.263, 17.411], [1.999, 5.842, 15.028], [4.906, 6.173, 18.597], [3.612, 3.988, 14.342], [10.152, 7.149, 23.25], [7.276, 9.127, 20.037], [1.124, 7.15, 21.858], [3.607, 8.897, 23.625], [7.491, 8.898, 22.145], [8.782, 0.369, 19.512], [6.427, 7.721, 17.185], [6.375, 7.149, 21.858], [0.799, 8.896, 23.675], [6.637, 7.233, 19.279], [8.856, 8.9, 23.62], [3.605, 5.402, 23.63], [7.513, 0.902, 15.468], [7.846, 6.483, 15.211], [3.222, 7.284, 17.155], [1.003, 3.772, 13.684], [9.959, 6.072, 16.372], [5.555, 2.522, 15.659], [1.492, -0.056, 15.814], [4.871, 6.052, 11.62], [-0.039, 0.056, 14.998], [9.154, 3.435, 12.163], [5.22, 3.908, 19.574], [5.983, 0.503, 18.017], [2.676, 1.185, 15.791], [4.953, 10.018, 15.987], [4.136, 9.076, 14.759], [5.459, 5.306, 16.098], [7.96, 3.946, 17.05], [1.089, 7.131, 18.337], [10.062, 2.867, 9.643], [4.892, 6.876, 16.718], [4.472, 3.88, 15.861]]}, "run_times": ["melt and quench of 2 cells with the learned potential PET-MAD, 64 runs (164 atoms): 3,518 to 6,139 s each on 4 vCPUs (AMD EPYC).", "r²SCAN relaxation, 128 runs (164 atoms): 112 to 991 s each on 16 vCPUs (AMD EPYC, Intel Xeon).", "HSE06 single point, 4 runs (164 atoms): 433 to 729 s each on 16 vCPUs (AMD EPYC, Intel Xeon)."]}